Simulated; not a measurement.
{"formula": "RhGaGe2", "space_group": "Cmcm", "property": "orbital make-up of the electronic states", "method": {"name": "r²SCAN, with Löwdin's projections of the states", "program": "our DFT code", "known_error": "In our tests on 61 crystals, our DFT code and VASP agreed within 0.05 eV on a centre and 1 point on a share nine times in ten, but another choice of orbitals often changes a share by 10 to 60% of itself, and typically moves a centre by 0.1 eV, or by 0.3 for an early metal's d and 0.7 for a metal's p."}, "notes": ["Our DFT code projects the states on free atoms' orbitals, made orthogonal by Löwdin's method, and our own script averages over energy, so counts and shares are approximate.", "A shell's centre is the mean energy of the middle 80% of its filled states, over all its element's atoms, and its marks are the means around their 10% and 90% points. Its count includes its share of the bonds, so a formally empty shell has one too.", "Energies are from the Fermi level, and states are counted down to −12 eV, or −17 for Ga 4s, Ga 4p, Ge 4s and Ge 4p. A shell may have gaps between its marks, so its centre is a mean and needn't be a level. Weight in a distant band can pull a mark far out, and the centre too.", "Densities of states are of both spins, and are converged to about 5%, except beside narrow peaks and in dips. Those at the Fermi level are averaged over about 0.1 eV, so beside a steep edge they take in its tail.", "The rest of the states lies in shells that aren't named, such as most elements' outer s, or in no orbital, as between the atoms. Most metals' empty p shells aren't projected on, so their neighbours' counts and shares take in part of that weight."], "structure": {"cell": {"a": 3.853, "b": 8.594, "c": 7.957}, "sites": [["Rh", "4c", 0, 0.2091, 0.25], ["Ga", "4c", 0, 0.9173, 0.25], ["Ge", "8f", 0, 0.3588, 0.5424]], "relaxed_in": "r²SCAN", "starting_structure": "a calculated one from the Alexandria database"}, "values": {"filled_shells": {"Rh 4d": {"electrons_per_atom": 8.3, "centre_eV": -3.54, "lower_mark_eV": -5.9, "upper_mark_eV": -1.8}, "Ga 4s": {"electrons_per_atom": 1.3, "centre_eV": -6.15, "lower_mark_eV": -9.9, "upper_mark_eV": -1.6}, "Ga 4p": {"electrons_per_atom": 1.7, "centre_eV": -4.87, "lower_mark_eV": -11.3, "upper_mark_eV": -1.1}, "Ge 4s": {"electrons_per_atom": 1.4, "centre_eV": -8.88, "lower_mark_eV": -12.2, "upper_mark_eV": -2.9}, "Ge 4p": {"electrons_per_atom": 2.6, "centre_eV": -4.52, "lower_mark_eV": -9.5, "upper_mark_eV": -1.3}}, "states_at_the_fermi_level_per_eV_per_atom": 0.2, "mean_states_per_eV_per_atom_in_ranges_from_the_fermi_level": {"−1.5 to 0 eV": 0.3, "−0.3 to 0 eV": 0.18, "0 to 0.3 eV": 0.26, "0 to 1.5 eV": 0.42}, "shares_at_the_fermi_level_percent": {"Rh 4d": 33, "Ge 4p": 24, "Ge 4s": 24, "Ga 4p": 14, "Ga 4s": 3, "the rest": 3}, "states_at_the_fermi_level_per_eV_per_atom_of_its_element": {"Rh 4d": 0.27, "Ga 4s": 0.024, "Ga 4p": 0.11, "Ge 4s": 0.097, "Ge 4p": 0.098}}, "ground_state": {"method": "r²SCAN", "program": "our DFT code", "energy_above_hull_meV_per_atom": 143, "magnetic_order": "none"}, "notes_on_the_results": {"notes": ["Within 1.5 eV of the Fermi level the density of states, per eV and atom and averaged over about 0.1 eV, is highest (0.58) at +0.60 eV. Within 1.5 eV of the Fermi level it is lowest (0.16) at −0.30 eV."]}, "run_times": {"this_property": ["Our DFT code, r²SCAN single point with density of states (8 atoms, 500 k-points, 3,249-point k-mesh for the density of states): 24 s on 16 vCPUs (AMD EPYC)."]}}